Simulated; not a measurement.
{"formula": "GeS2", "space_group": "I4_1/acd", "property": "pair of antisites", "of": {"defect": "Ge and S on each other's sites", "ends_as": "another defect, in which an exchanged atom lies far from the site that it was given", "charge": 0}, "method": {"name": "r²SCAN+rVV10 supercell, relaxed in a fixed cell", "program": "dft", "known_error": "It wasn't checked against measurement; in our tests larger cells changed it by up to 0.52 eV, and may change it by more where the two atoms aren't neighbours or leave their sites."}, "notes": ["Two nearby atoms of unlike elements, from among Ge and S, were exchanged in a supercell of 96 atoms that repeats every 11.0 Å, and all atoms were relaxed in the fixed cell.", "Only the neutral defect was calculated, though in a crystal with a gap a charged one may cost less.", "An element's sites are numbered in the order in which the structure lists them.", "The remaining notes are on the crystal's structure and ground state.", "The gap in r²SCAN+rVV10 is typically 20 to 30% too narrow, by our tests."], "structure": {"origin_choice": 2, "cell": {"a": 11.046, "c": 18.837}, "sites": [["Ge", "32g", 0.0943, 0.1247, 0.3109], ["S", "16d", 0, 0.25, 0.0137], ["S", "16e", 0.2125, 0, 0.25], ["S", "32g", 0.0307, 0.0136, 0.8759]], "relaxed_in": "r²SCAN+rVV10", "starting_structure": "a calculated one from the Materials Project"}, "values": {"energy_to_exchange_two_nearby_atoms_eV": 2.89}, "ground_state": {"method": "r²SCAN+rVV10", "program": "dft", "energy_above_hull_meV_per_atom": 0, "magnetic_order": "none"}, "notes_on_the_results": {"notes": ["The cheapest pair is Ge–S3 (2.23 Å), whose exchange takes 2.89 eV.", "The exchanged Ge ends 1.2 Å from the site that it was given, so the energy is that of what the swap turns into, and not of a plain pair of antisites. The distances that shorten by 0.4 Å or more, to under 3.6 Å, are 1 Ge–S from 3.70 to 2.32 Å, 1 Ge–S from 3.92 to 3.20 Å, 1 Ge–Ge from 4.21 to 3.52 Å, 2 S–S from 3.60 to 3.19 Å, 1 S–S from 4.22 to 3.28 Å and 1 S–S from 4.21 to 3.58 Å. In all, 2 S and 1 Ge move by 0.8 to 1.2 Å.", "The crystal's gap in r²SCAN+rVV10 is 2.55 eV, and the swap leaves 2.0 electrons in it, about 0.4 eV above the valence band. Further filled levels lie up to about 0.2 eV above the valence band.", "A learned potential (PET-OMat) gave DFT its first guesses, and found no other low minimum by pushing the atoms around this pair, leaving aside any in which it goes back. Also relaxed: Ge–S2 (2.22 Å), 0.57 eV higher. Further pairs were relaxed only with that potential, which puts Ge–S1 (2.23 Å) and Ge–S3 (2.22 Å) higher, though it can misrank them. The relaxation kept any symmetry that the pair has, which may be all that stops its atoms from going back."]}, "run_times": {"this_property": ["The learned potential PET-OMat, relaxations of a supercell with an antisite pair (96 atoms, 4 defect positions): 93 s on 16 vCPUs (AMD EPYC).", "r²SCAN+rVV10 relaxation in a fixed cell, 3 runs (96 atoms, 4 k-points): from 31 s (6 steps) to 40 s (9 steps) on 16 vCPUs (AMD EPYC), summing to 1.8 min.", "r²SCAN+rVV10 single point, 6 runs: from 8 s (48 atoms, 16 k-points) to 93 s (96 atoms, 4 k-points, spin-polarised) on 16 vCPUs, summing to 5.4 min.", "r²SCAN+rVV10 single point (48 atoms, 8 k-points): 31 s on 4 vCPUs (Intel Xeon).", "Together these used 2.4 vCPU-hours.", "Its runs, timed or not, include those on the perfect crystal."]}}